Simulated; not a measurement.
{"case": "Ga in place of Ge or Si at the interface of Si₀.₅Ge₀.₅ on Si(110)", "method": "The results below are calculated by density functional theory, and not measured. Each follows the name of its functional. The learned potential PET-MAD relaxed 232 starting structures. From its lowest and displacements of the best, r²SCAN in our DFT code (PAW, 500 eV, Gaussian smearing of 0.1 eV) relaxed 25 to 0.02 eV/Å on a shifted 3×3 k-mesh, and gave the listed sites' values on 7×7. The cell keeps the clean superlattice's size. HSE06, also in our DFT code, ran on the whole cell at r²SCAN's structures. Its value is its difference from r²SCAN on 2×2, added to r²SCAN's. Taking that on 2×2 with another shift instead moves the energies and shifts that are given by up to 0.02 eV. Band edges are the bulk crystal's in the same functional, placed in the cell by the potential at its atoms. For the lower density, only each region's lowest site, and any undistorted rival of a distorted one, were relaxed again by r²SCAN in a wider cell, with spin where they had it and values on 3×4. The meshes leave a change of under about 0.03 eV between the densities unresolved. A site has spin only where a moment is given. Nothing has spin–orbit coupling.", "check_against_measurements": "Eight partition energies, of B, P and As between Si or Ge and SiGe and of Be and Zn at junctions on GaAs and InP, were compared with values worked out from measured concentrations, after scaling to the measured alloy where that differed. r²SCAN had the preferred side right in all eight and missed them by 0.05 eV (root mean square), and HSE06 by 0.07 eV, against 0.12 eV for guessing no preference. Arsenic was tested only against Ge, and the values on Si are means over two ordered alloys, of which that with 25% Ge gave P no preference. No measurement tested the segregation energies to the interface itself, the shifts, the offsets, any interstitial, any other dopant or host, or any other sort of junction.", "numerical_checks": "In 13 cases at such junctions, r²SCAN single points in VASP came within 0.02 eV of our DFT code's for one segregation energy each and any shift, and a finer k-mesh moved those by up to 0.02 eV. A longer search found no lower site for that energy. In eight more, with Li, Na, Cu, Br, Tl, Pb, Sc and Cd, r²SCAN in VASP came within 0.03 eV.", "limits": "This is one ordered interface at 0 K, with one dopant atom in each cell. It has no steps, dislocations, vacancies, clusters or second phases, which can dominate a real sample, and nothing tests whether so much of the dopant would dissolve.", "interface": "Calculated figures here are r²SCAN's, unless another method is named. The cell is a coherent (110) superlattice of 27 Å of Si and 28 Å of Si₀.₅Ge₀.₅, in the diamond structure, at r²SCAN's lattice constant of Si (a = 5.444 Å). The Si₀.₅Ge₀.₅ is compressed by 1.9% in the plane. The Si₀.₅Ge₀.₅ is an ordered stand-in for the random alloy, in which every atom has two Ge and two Si neighbours. The atoms and the period were relaxed in r²SCAN from the ideal lattice's sites. No intermixed or stepped interface was tried, and there are no dislocations.", "definitions": "The segregation energy is that of the cell with Ga on the lowest site found at the interface, less that with it on the lowest found in one side's interior, both in place of Ge or Si. It is negative where the dopant prefers the interface, which reaches from about 5.0 Å under the boundary to 3.9 Å over it. The boundary is the height at which Si, below, meets Si₀.₅Ge₀.₅. The energies in sites count from that lowest site at the interface. Every cell is neutral and has one dopant, so in an interior too the dopants form a sheet. Its carriers can pass to the other side, 1 to 2 nm away, so that reference isn't a bulk crystal's at a set Fermi level. The shift is the rise that the dopant gives to the bands of Si₀.₅Ge₀.₅ against those of Si, from the electrostatic potential at each side's deep atoms, followed along its slope to the boundary. Only one of the cell's two interfaces is doped. An offset is the edge of Si₀.₅Ge₀.₅ less that of Si. Ga was also tried as an interstitial, with DFT only where the potential put that near the lowest. Sites that replace different atoms are compared at the chemical potentials that the crystals Si and SiGe set.", "warnings": ["The alloy is one ordered arrangement. In r²SCAN two such alloys on Si departed from a steady trend with Ge by about 0.1 eV in the conduction offset and 0.06 eV in donors' energies, so smaller values needn't have a random alloy's sign."], "dopant_density_in_1e14_per_cm2": 1.19, "segregation_energy_eV": {"from the interior of Si": {"r2SCAN": -0.25, "HSE06": -0.29}, "from the interior of Si₀.₅Ge₀.₅": {"r2SCAN": 0.04, "HSE06": 0.04}}, "band_offset_shift_eV": {"r2SCAN": null, "HSE06": null}, "lowest_site_at_the_interface": {"relaxed_in": "r2SCAN", "place": "the second atomic layer of Si₀.₅Ge₀.₅", "sort": "in place of Si", "height_over_the_boundary_A": 2.9, "neighbours": "2 Si at 2.37 to 2.38 Å and 2 Ge at 2.41 Å", "replaces_atom": 121}, "partition_energy_eV": {"inside Si₀.₅Ge₀.₅ less inside Si": {"r2SCAN": -0.29, "HSE06": -0.33}}, "band_offsets_eV": {"r2SCAN": {"clean": {"valence": 0.4, "conduction": -0.02}}, "HSE06": {"clean": {"valence": 0.43, "conduction": -0.05}}}, "at_a_lower_density_in_r2SCAN": {"dopant_density_in_1e14_per_cm2": 0.6, "segregation_energy_eV": {"from the interior of Si": -0.22, "from the interior of Si₀.₅Ge₀.₅": 0.03}, "band_offset_shift_eV": null, "neighbours_at_the_interface": "2 Si at 2.36 to 2.37 Å and 2 Ge at 2.39 to 2.41 Å"}, "sites": [{"relaxed_in": "r2SCAN", "place": "the interior of Si", "sort": "in place of Si", "height_over_the_boundary_A": -14.4, "neighbours": "4 Si at 2.38 to 2.39 Å", "replaces_atom": 49, "counts_as_the_interface": false, "energy_eV": {"r2SCAN": 0.25, "HSE06": 0.29}}, {"relaxed_in": "r2SCAN", "place": "the fifth atomic layer of Si", "sort": "in place of Si", "height_over_the_boundary_A": -8.7, "neighbours": "4 Si at 2.38 to 2.39 Å", "replaces_atom": 73, "counts_as_the_interface": false, "energy_eV": {"r2SCAN": 0.25}}, {"relaxed_in": "r2SCAN", "place": "the third atomic layer of Si", "sort": "in place of Si", "height_over_the_boundary_A": -4.8, "neighbours": "4 Si at 2.38 to 2.39 Å", "replaces_atom": 89, "counts_as_the_interface": true, "energy_eV": {"r2SCAN": 0.22}, "band_offset_shift_eV": {"r2SCAN": null}}, {"relaxed_in": "r2SCAN", "place": "the first atomic layer of Si", "sort": "in place of Si", "height_over_the_boundary_A": -1.0, "neighbours": "3 Si at 2.38 Å and 1 Ge at 2.41 Å", "replaces_atom": 105, "counts_as_the_interface": true, "energy_eV": {"r2SCAN": 0.11}, "band_offset_shift_eV": {"r2SCAN": null}}, {"relaxed_in": "r2SCAN", "place": "the first atomic layer of Si₀.₅Ge₀.₅", "sort": "in place of Ge", "height_over_the_boundary_A": 0.9, "neighbours": "2 Si at 2.37 to 2.38 Å and 2 Ge at 2.41 Å", "replaces_atom": 117, "counts_as_the_interface": true, "energy_eV": {"r2SCAN": 0.05}, "band_offset_shift_eV": {"r2SCAN": null}}, {"relaxed_in": "r2SCAN", "place": "the first atomic layer of Si₀.₅Ge₀.₅", "sort": "in place of Si", "height_over_the_boundary_A": 1.0, "neighbours": "3 Si at 2.38 Å and 1 Ge at 2.42 Å", "replaces_atom": 113, "counts_as_the_interface": true, "energy_eV": {"r2SCAN": 0.07}, "band_offset_shift_eV": {"r2SCAN": null}}, {"relaxed_in": "r2SCAN", "place": "the second atomic layer of Si₀.₅Ge₀.₅", "sort": "in place of Si", "height_over_the_boundary_A": 2.9, "neighbours": "2 Si at 2.37 to 2.38 Å and 2 Ge at 2.41 Å", "replaces_atom": 121, "counts_as_the_interface": true, "energy_eV": {"r2SCAN": 0.0, "HSE06": 0.0}, "band_offset_shift_eV": {"r2SCAN": null, "HSE06": null}}, {"relaxed_in": "r2SCAN", "place": "the second atomic layer of Si₀.₅Ge₀.₅", "sort": "in place of Ge", "height_over_the_boundary_A": 3.0, "neighbours": "2 Si at 2.37 to 2.38 Å and 2 Ge at 2.40 to 2.41 Å", "replaces_atom": 125, "counts_as_the_interface": true, "energy_eV": {"r2SCAN": 0.02, "HSE06": 0.04}, "band_offset_shift_eV": {"r2SCAN": null, "HSE06": null}}, {"relaxed_in": "r2SCAN", "place": "the interior of Si₀.₅Ge₀.₅", "sort": "in place of Ge", "height_over_the_boundary_A": 12.8, "neighbours": "2 Si at 2.37 Å and 2 Ge at 2.40 to 2.41 Å", "replaces_atom": 163, "counts_as_the_interface": false, "energy_eV": {"r2SCAN": -0.02}}, {"relaxed_in": "r2SCAN", "place": "the interior of Si₀.₅Ge₀.₅", "sort": "in place of Si", "height_over_the_boundary_A": 12.9, "neighbours": "2 Si at 2.37 Å and 2 Ge at 2.41 Å", "replaces_atom": 161, "counts_as_the_interface": false, "energy_eV": {"r2SCAN": -0.04, "HSE06": -0.04}}], "change_in_an_electrons_potential_energy": {"about": "In r²SCAN, with the dopant on that lowest site: the median over the other atoms in slices of 4 Å, against the deep atoms of Si.", "height_over_the_boundary_A": [-25, -21, -17, -13, -10, -6, -2, 2, 6, 10, 14, 18, 22, 26], "eV": [-0.08, -0.05, -0.03, 0.0, 0.03, 0.06, 0.1, 0.11, 0.06, -0.04, -0.1, -0.12, -0.11, -0.1]}, "why_null": ["For r²SCAN's shift, HSE06's shift, the lower density's shift and a shift in sites: the doped cell has a partly filled band or bent bands, so that the shift depends on where it's read."], "structures": {"about": "Cartesian positions in Å, both relaxed in r²SCAN. The doped one has the lowest site at the interface, and began from PET-MAD's relaxed structure. Atoms count from 1.", "cell": [[9.4299, 0.0, 0.0], [3.1433, 8.8906, 0.0], [0.0, 0.0, 54.6687]], "boundary_z": 26.69, "clean": ["Si -0.005 0.027 0.717", "Si 6.281 4.472 0.716", "Si 7.075 6.684 0.699", "Si 0.789 2.239 0.699", "Si 7.074 -0.026 0.715", "Si 3.931 4.419 0.716", "Si 3.139 2.206 0.699", "Si 9.425 6.651 0.699", "Si 3.927 7.781 2.624", "Si 7.071 3.336 2.623", "Si 6.283 7.784 2.625", "Si 9.427 3.339 2.625", "Si 6.286 1.110 2.623", "Si 3.143 5.555 2.623", "Si 3.930 1.107 2.626", "Si 10.217 5.553 2.626", "Si 3.141 2.226 4.546", "Si 9.428 6.671 4.546", "Si 7.071 6.665 4.545", "Si 0.784 2.220 4.545", "Si 7.072 0.003 4.551", "Si 3.928 4.448 4.551", "Si -0.001 -0.003 4.551", "Si 6.285 4.442 4.551", "Si 3.927 1.112 6.471", "Si 10.214 5.557 6.471", "Si 6.286 7.778 6.470", "Si 9.429 3.333 6.471", "Si 3.928 7.778 6.476", "Si 7.072 3.333 6.476", "Si 6.284 1.112 6.475", "Si 3.141 5.557 6.475", "Si -0.002 0.000 8.399", "Si 6.285 4.446 8.399", "Si 7.071 6.668 8.397", "Si 0.784 2.223 8.398", "Si 7.070 -0.001 8.399", "Si 3.927 4.445 8.399", "Si 3.141 2.222 8.397", "Si 9.428 6.667 8.398", "Si 3.927 7.779 10.324", "Si 7.070 3.335 10.324", "Si 6.284 7.779 10.323", "Si 9.428 3.334 10.323", "Si 6.285 1.111 10.324", "Si 3.142 5.556 10.324", "Si 3.927 1.111 10.323", "Si 10.214 5.556 10.323", "Si 3.141 2.222 12.249", "Si 9.427 6.668 12.248", "Si 7.070 6.668 12.249", "Si 0.783 2.223 12.249", "Si 7.070 0.000 12.249", "Si 3.926 4.445 12.250", "Si -0.002 0.000 12.249", "Si 6.284 4.445 12.250", "Si 3.927 1.112 14.175", "Si 10.213 5.557 14.175", "Si 6.284 7.780 14.175", "Si 9.428 3.334 14.175", "Si 3.927 7.779 14.174", "Si 7.070 3.334 14.174", "Si 6.285 1.111 14.174", "Si 3.141 5.557 14.175", "Si -0.002 0.000 16.099", "Si 6.284 4.445 16.099", "Si 7.070 6.668 16.100", "Si 0.784 2.223 16.100", "Si 7.071 0.000 16.099", "Si 3.927 4.446 16.100", "Si 3.141 2.223 16.100", "Si 9.428 6.668 16.100", "Si 3.928 7.780 18.024", "Si 7.071 3.335 18.024", "Si 6.285 7.779 18.025", "Si 9.429 3.334 18.026", "Si 6.284 1.112 18.024", "Si 3.141 5.557 18.025", "Si 3.927 1.112 18.025", "Si 10.214 5.557 18.026", "Si 3.142 2.222 19.952", "Si 9.428 6.667 19.952", "Si 7.070 6.670 19.952", "Si 0.784 2.225 19.953", "Si 7.071 -0.001 19.948", "Si 3.928 4.444 19.948", "Si -0.002 0.002 19.948", "Si 6.285 4.447 19.947", "Si 3.931 1.111 21.878", "Si 10.218 5.557 21.878", "Si 6.282 7.781 21.878", "Si 9.425 3.336 21.878", "Si 3.924 7.781 21.872", "Si 7.068 3.335 21.872", "Si 6.287 1.111 21.872", "Si 3.145 5.556 21.871", "Si -0.001 0.000 23.800", "Si 6.286 4.444 23.800", "Si 7.075 6.664 23.797", "Si 0.789 2.219 23.797", "Si 7.069 0.002 23.800", "Si 3.926 4.448 23.799", "Si 3.139 2.228 23.797", "Si 9.426 6.672 23.798", "Si 3.951 7.768 25.707", "Si 7.095 3.322 25.707", "Si 6.302 7.777 25.722", "Si 9.446 3.332 25.723", "Si 6.261 1.124 25.707", "Si 3.118 5.570 25.707", "Si 3.910 1.114 25.724", "Si 10.197 5.559 25.725", "Si 3.135 2.179 27.680", "Si 9.421 6.624 27.680", "Si 7.078 6.714 27.679", "Si 0.792 2.268 27.680", "Ge 7.046 -0.019 27.652", "Ge 3.903 4.426 27.652", "Ge 0.027 0.020 27.653", "Ge 6.314 4.465 27.653", "Si 3.910 1.106 29.634", "Si 10.197 5.550 29.634", "Si 6.304 7.786 29.634", "Si 9.448 3.340 29.634", "Ge 3.934 7.807 29.676", "Ge 7.077 3.361 29.676", "Ge 6.281 1.085 29.675", "Ge 3.138 5.530 29.675", "Si -0.010 -0.020 31.660", "Si 6.276 4.426 31.659", "Ge 7.048 6.665 31.608", "Ge 0.762 2.220 31.610", "Si 7.082 0.020 31.659", "Si 3.939 4.466 31.659", "Ge 3.168 2.227 31.609", "Ge 9.454 6.671 31.609", "Si 3.911 7.775 33.597", "Si 7.055 3.330 33.596", "Ge 6.280 7.756 33.635", "Ge 9.424 3.311 33.637", "Si 6.305 1.117 33.596", "Si 3.161 5.562 33.596", "Ge 3.936 1.135 33.636", "Ge 10.222 5.581 33.636", "Si 3.133 2.206 35.616", "Si 9.420 6.652 35.617", "Si 7.083 6.686 35.616", "Si 0.796 2.240 35.617", "Ge 7.048 0.000 35.573", "Ge 3.906 4.445 35.572", "Ge 0.024 0.000 35.573", "Ge 6.311 4.446 35.573", "Si 3.911 1.108 37.553", "Si 10.198 5.553 37.553", "Si 6.305 7.785 37.554", "Si 9.449 3.340 37.554", "Ge 3.936 7.802 37.600", "Ge 7.080 3.358 37.599", "Ge 6.280 1.089 37.600", "Ge 3.137 5.533 37.599", "Si -0.010 -0.015 39.578", "Si 6.277 4.431 39.577", "Ge 7.048 6.670 39.532", "Ge 0.762 2.225 39.533", "Si 7.083 0.016 39.578", "Si 3.940 4.462 39.578", "Ge 3.167 2.223 39.532", "Ge 9.453 6.668 39.531", "Si 3.911 7.776 41.514", "Si 7.054 3.331 41.514", "Ge 6.280 7.758 41.561", "Ge 9.423 3.313 41.561", "Si 6.305 1.116 41.515", "Si 3.162 5.562 41.514", "Ge 3.937 1.135 41.560", "Ge 10.223 5.581 41.559", "Si 3.133 2.208 43.538", "Si 9.419 6.652 43.538", "Si 7.083 6.684 43.539", "Si 0.796 2.239 43.538", "Ge 7.048 0.001 43.494", "Ge 3.905 4.447 43.493", "Ge 0.024 0.000 43.492", "Ge 6.310 4.445 43.492", "Si 3.909 1.107 45.475", "Si 10.197 5.552 45.475", "Si 6.306 7.783 45.476", "Si 9.450 3.338 45.477", "Ge 3.938 7.803 45.519", "Ge 7.081 3.358 45.519", "Ge 6.278 1.091 45.519", "Ge 3.135 5.535 45.519", "Si -0.011 -0.015 47.496", "Si 6.276 4.430 47.496", "Ge 7.049 6.669 47.456", "Ge 0.761 2.224 47.457", "Si 7.082 0.015 47.495", "Si 3.939 4.460 47.495", "Ge 3.167 2.221 47.456", "Ge 9.455 6.666 47.455", "Si 3.907 7.776 49.432", "Si 7.051 3.331 49.432", "Ge 6.276 7.758 49.482", "Ge 9.419 3.314 49.483", "Si 6.309 1.114 49.433", "Si 3.166 5.559 49.433", "Ge 3.941 1.134 49.483", "Ge 10.228 5.580 49.483", "Si 3.131 2.207 51.458", "Si 9.417 6.652 51.458", "Si 7.083 6.683 51.457", "Si 0.797 2.238 51.458", "Ge 7.046 0.003 51.416", "Ge 3.902 4.449 51.417", "Ge 0.027 -0.004 51.415", "Ge 6.313 4.441 51.415", "Si 3.885 1.119 53.412", "Si 10.172 5.564 53.412", "Si 6.331 7.771 53.412", "Si 9.474 3.326 53.412", "Ge 3.956 7.799 53.439", "Ge 7.099 3.354 53.439", "Ge 6.260 1.093 53.438", "Ge 3.116 5.539 53.439"], "doped": ["Si -0.005 0.028 0.719", "Si 6.281 4.473 0.719", "Si 7.075 6.686 0.703", "Si 0.788 2.240 0.703", "Si 7.075 -0.025 0.719", "Si 3.932 4.420 0.719", "Si 3.138 2.208 0.703", "Si 9.425 6.653 0.703", "Si 3.927 7.782 2.626", "Si 7.070 3.337 2.626", "Si 6.282 7.785 2.628", "Si 9.425 3.340 2.628", "Si 6.285 1.111 2.626", "Si 3.142 5.557 2.626", "Si 3.930 1.108 2.628", "Si 10.216 5.553 2.628", "Si 3.141 2.227 4.546", "Si 9.427 6.673 4.546", "Si 7.070 6.666 4.546", "Si 0.784 2.221 4.546", "Si 7.071 0.004 4.552", "Si 3.927 4.449 4.552", "Si -0.003 -0.001 4.552", "Si 6.284 4.444 4.552", "Si 3.926 1.113 6.470", "Si 10.212 5.558 6.470", "Si 6.284 7.780 6.470", "Si 9.427 3.335 6.470", "Si 3.927 7.780 6.475", "Si 7.070 3.334 6.475", "Si 6.283 1.113 6.475", "Si 3.140 5.559 6.475", "Si -0.003 0.002 8.397", "Si 6.283 4.447 8.397", "Si 7.069 6.670 8.395", "Si 0.783 2.224 8.395", "Si 7.069 0.000 8.397", "Si 3.926 4.446 8.397", "Si 3.140 2.224 8.395", "Si 9.426 6.669 8.395", "Si 3.925 7.780 10.320", "Si 7.069 3.335 10.320", "Si 6.283 7.781 10.320", "Si 9.426 3.336 10.319", "Si 6.283 1.113 10.320", "Si 3.139 5.558 10.320", "Si 3.925 1.112 10.319", "Si 10.212 5.558 10.320", "Si 3.139 2.224 12.242", "Si 9.425 6.669 12.244", "Si 7.068 6.669 12.244", "Si 0.782 2.224 12.243", "Si 7.068 0.001 12.244", "Si 3.925 4.446 12.244", "Si -0.004 0.002 12.244", "Si 6.282 4.447 12.244", "Si 3.925 1.112 14.165", "Si 10.211 5.558 14.168", "Si 6.282 7.781 14.168", "Si 9.425 3.336 14.167", "Si 3.925 7.780 14.167", "Si 7.068 3.335 14.167", "Si 6.282 1.113 14.167", "Si 3.138 5.558 14.167", "Si -0.005 0.002 16.091", "Si 6.281 4.447 16.091", "Si 7.067 6.669 16.092", "Si 0.781 2.224 16.091", "Si 7.067 0.001 16.091", "Si 3.924 4.446 16.090", "Si 3.138 2.224 16.088", "Si 9.424 6.669 16.092", "Si 3.924 7.780 18.014", "Si 7.067 3.335 18.014", "Si 6.281 7.780 18.016", "Si 9.424 3.336 18.015", "Si 6.280 1.113 18.014", "Si 3.137 5.559 18.014", "Si 3.923 1.112 18.011", "Si 10.209 5.558 18.017", "Si 3.137 2.224 19.933", "Si 9.423 6.670 19.942", "Si 7.066 6.669 19.942", "Si 0.779 2.224 19.940", "Si 7.067 0.000 19.938", "Si 3.923 4.446 19.936", "Si -0.006 0.002 19.937", "Si 6.280 4.447 19.936", "Si 3.926 1.111 21.853", "Si 10.212 5.556 21.865", "Si 6.278 7.781 21.867", "Si 9.419 3.337 21.864", "Si 3.921 7.781 21.861", "Si 7.062 3.335 21.861", "Si 6.283 1.111 21.862", "Si 3.138 5.558 21.859", "Si -0.005 0.006 23.785", "Si 6.275 4.446 23.785", "Si 7.071 6.664 23.788", "Si 0.784 2.223 23.782", "Si 7.065 -0.001 23.790", "Si 3.917 4.447 23.785", "Si 3.135 2.224 23.769", "Si 9.421 6.671 23.786", "Si 3.955 7.773 25.687", "Si 7.079 3.312 25.685", "Si 6.304 7.777 25.716", "Si 9.425 3.336 25.704", "Si 6.254 1.114 25.701", "Si 3.116 5.583 25.690", "Si 3.900 1.121 25.696", "Si 10.194 5.558 25.713", "Si 3.122 2.186 27.637", "Si 9.419 6.622 27.671", "Si 7.070 6.690 27.673", "Si 0.785 2.279 27.652", "Ge 7.055 -0.017 27.655", "Ge 3.889 4.431 27.631", "Ge 0.042 0.016 27.644", "Ge 6.308 4.439 27.642", "Ga 3.884 1.115 29.613", "Si 10.191 5.554 29.631", "Si 6.314 7.739 29.631", "Si 9.462 3.332 29.631", "Ge 3.942 7.798 29.673", "Ge 7.081 3.348 29.676", "Ge 6.297 1.065 29.684", "Ge 3.136 5.513 29.674", "Si 0.015 -0.024 31.668", "Si 6.275 4.403 31.670", "Ge 7.044 6.646 31.611", "Ge 0.771 2.229 31.625", "Si 7.105 0.024 31.661", "Si 3.931 4.472 31.680", "Ge 3.181 2.229 31.627", "Ge 9.457 6.673 31.613", "Si 3.926 7.784 33.614", "Si 7.049 3.321 33.614", "Ge 6.293 7.760 33.639", "Ge 9.415 3.313 33.647", "Si 6.307 1.107 33.605", "Si 3.167 5.578 33.612", "Ge 3.934 1.150 33.653", "Ge 10.227 5.581 33.641", "Si 3.138 2.204 35.640", "Si 9.424 6.649 35.625", "Si 7.088 6.688 35.623", "Si 0.800 2.248 35.628", "Ge 7.053 -0.003 35.583", "Ge 3.904 4.446 35.584", "Ge 0.028 0.010 35.586", "Ge 6.309 4.451 35.585", "Si 3.913 1.109 37.575", "Si 10.200 5.554 37.566", "Si 6.310 7.786 37.563", "Si 9.451 3.342 37.566", "Ge 3.941 7.805 37.609", "Ge 7.082 3.358 37.608", "Ge 6.282 1.090 37.608", "Ge 3.138 5.538 37.611", "Si -0.007 -0.015 39.588", "Si 6.279 4.430 39.588", "Ge 7.051 6.668 39.542", "Ge 0.765 2.224 39.544", "Si 7.086 0.020 39.587", "Si 3.942 4.465 39.589", "Ge 3.170 2.226 39.551", "Ge 9.456 6.672 39.543", "Si 3.913 7.777 41.525", "Si 7.055 3.332 41.525", "Ge 6.281 7.759 41.568", "Ge 9.424 3.314 41.569", "Si 6.308 1.117 41.525", "Si 3.164 5.563 41.525", "Ge 3.940 1.135 41.574", "Ge 10.226 5.581 41.568", "Si 3.135 2.208 43.550", "Si 9.421 6.653 43.547", "Si 7.085 6.686 43.547", "Si 0.798 2.241 43.547", "Ge 7.051 0.001 43.502", "Ge 3.907 4.446 43.502", "Ge 0.026 0.003 43.502", "Ge 6.312 4.448 43.502", "Si 3.911 1.109 45.487", "Si 10.197 5.554 45.484", "Si 6.308 7.785 45.485", "Si 9.451 3.340 45.485", "Ge 3.940 7.803 45.527", "Ge 7.083 3.358 45.527", "Ge 6.279 1.091 45.527", "Ge 3.135 5.536 45.527", "Si -0.010 -0.014 47.503", "Si 6.277 4.431 47.503", "Ge 7.049 6.670 47.464", "Ge 0.763 2.225 47.464", "Si 7.084 0.017 47.503", "Si 3.940 4.463 47.503", "Ge 3.168 2.224 47.465", "Ge 9.455 6.669 47.464", "Si 3.907 7.778 49.440", "Si 7.050 3.332 49.440", "Ge 6.275 7.759 49.489", "Ge 9.418 3.314 49.489", "Si 6.310 1.116 49.439", "Si 3.166 5.561 49.440", "Ge 3.941 1.134 49.490", "Ge 10.228 5.579 49.489", "Si 3.131 2.208 51.464", "Si 9.418 6.654 51.463", "Si 7.084 6.685 51.463", "Si 0.797 2.240 51.463", "Ge 7.045 0.004 51.422", "Ge 3.902 4.450 51.422", "Ge 0.027 -0.002 51.422", "Ge 6.313 4.444 51.422", "Si 3.884 1.120 53.417", "Si 10.171 5.565 53.417", "Si 6.330 7.773 53.417", "Si 9.473 3.328 53.417", "Ge 3.956 7.799 53.443", "Ge 7.099 3.354 53.443", "Ge 6.259 1.094 53.443", "Ge 3.115 5.539 53.443"]}, "run_times": ["r²SCAN relaxation in our DFT code, 26 runs (224 atoms): 163 to 624 s each on 16 vCPUs (AMD EPYC).", "search of the dopant's sites with the learned potential PET-MAD (224 atoms): 711 s on 16 vCPUs (AMD EPYC).", "r²SCAN single point in our DFT code, 12 runs (2 to 224 atoms): 4 to 108 s each on 16 vCPUs (AMD EPYC).", "r²SCAN single point in our DFT code, 25 runs (224 to 448 atoms): 201 to 774 s each on 32 vCPUs (AMD EPYC).", "HSE06 single point in our DFT code, 10 runs (224 atoms): 135 to 189 s each on 32 vCPUs (AMD EPYC).", "HSE06 single point in our DFT code, 2 runs (2 to 8 atoms): 7 to 15 s each on 16 vCPUs (AMD EPYC).", "r²SCAN relaxation in our DFT code, 4 runs (448 atoms): 225 to 399 s each on 32 vCPUs (AMD EPYC).", "r²SCAN band edges of a bulk crystal in our DFT code, 4 runs (2 to 8 atoms): 4 to 18 s each on 16 vCPUs (AMD EPYC).", "HSE06 band edges of a bulk crystal in our DFT code, 2 runs (2 to 8 atoms): 6 to 24 s each on 16 vCPUs (AMD EPYC)."]}